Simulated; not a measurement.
{"formula": "ZrTi2Se4", "space_group": "C2/m", "property": "relaxed structure and formation energy", "method": {"name": "r²SCAN", "program": "dft", "known_error": "On compounds other than oxides and halides in our tests, it missed measured formation enthalpies by 0.06 eV per atom and volumes by 1.6% on average. Its competing phases and elements may have used any of our builds. Put on one zero, their energies agreed within 0.13 meV per atom in nine of ten, but about one magnetic run in fifty ended in another state."}, "notes": ["A learned potential took the relaxation's first steps, and DFT finished it. No distortion of lower symmetry was looked for, except any that an order of spins or orbitals brings, so the crystal may be unstable against one.", "The hull is built from a list of measured and predicted phases of these elements, in the same method. Most of those were relaxed by a learned potential and then loosely by DFT, which in a few left the potential's cell as it was.", "In our tests the cohesive energies of 22 transition metals missed by 0.4 eV per atom on average, and a compound carries its elements' errors in proportion.", "The states at the Fermi level are averaged over about 0.1 eV.", "A label such as Se1 counts that element's sites, in the structure's order.", "Our list of phases has no other structure of this formula, so none was compared.", "Without a U, r²SCAN can turn an insulating sulfide or selenide with moments into a metal, as r²SCAN did GaV₄S₈ in our tests, though most such metals had no gap in HSE06 either.", "r²SCAN can give a metal moments that are too large, or that the real one lacks, and can choose the wrong order."], "values": {"formation_energy_eV_per_atom": -1.4, "energy_above_hull_meV_per_atom": 37, "cohesive_energy_eV_per_atom": 5.0, "band_gap_eV": 0.0, "states_at_fermi_level_per_eV_per_atom": 0.38, "unenhanced_sommerfeld_coefficient_mJ_per_K2_per_mol_of_atoms": 0.89, "density_g_per_cm3": 5.59, "volume_Å3_per_atom": 21.34, "magnetic_order": "ferromagnetic", "kind_of_order_is_decided_in_this_method": true, "net_moment_μB_per_formula_unit": 1.82, "dimensions_of_bonding": 3, "is_polar": false, "nearest_neighbours_Å": {"Ti–Se": 2.56, "Zr–Se": 2.69}, "neighbours": {"Zr": "6 Se (2 at 2.69 and 4 at 2.74 Å), 2 Ti at 3.10 Å and 2 Zr at 3.69 Å [ZrSe₆ octahedron, angles 85 to 95°]", "Ti": "6 Se at 2.56 to 2.83 Å, 1 Zr at 3.10 Å and 2 Ti at 3.27 Å [TiSe₆ octahedron, uneven bonds, angles 78 to 101°]", "Se1": "3 Ti (1 at 2.56 and 2 at 2.57 Å) and 1 Zr at 2.69 Å", "Se2": "3 Ti (2 at 2.69 and 1 at 2.83 Å) and 2 Zr at 2.74 Å"}, "lowest_mixture_of_other_formulas": [{"formula": "Ti3Se4", "space_group": "P6_3/m", "share_of_atoms": 0.667, "formation_energy_eV_per_atom": -1.366, "structure_is_from": "the Materials Project"}, {"formula": "Zr2Se3", "space_group": "Cc", "share_of_atoms": 0.238, "formation_energy_eV_per_atom": -1.59, "structure_is_by_analogy": true}, {"formula": "ZrSe", "space_group": "P-6m2", "share_of_atoms": 0.095, "formation_energy_eV_per_atom": -1.554, "structure_is_from": "the Materials Project"}], "energy_above_that_mixture_meV_per_atom": 37}, "structure": {"cell": {"a": 13.911, "b": 3.688, "c": 6.583, "beta": 117.8}, "sites": [["Zr", "2a", 0, 0, 0], ["Ti", "4i", 0.2508, 0, 0.2953], ["Se", "4i", 0.1172, 0, 0.4606], ["Se", "4i", 0.361, 0, 0.0269]], "relaxed_in": "r²SCAN", "before_relaxation": {"source": "a calculated one from the Alexandria database", "space_group": "C2/m", "cell": {"a": 14.041, "b": 3.588, "c": 6.592, "beta": 117.65}, "sites": [["Zr", "2a", 0, 0, 0], ["Ti", "4i", 0.2503, 0, 0.3015], ["Se", "4i", 0.1145, 0, 0.4599], ["Se", "4i", 0.3587, 0, 0.0311]]}}, "notes_on_the_results": {"notes": ["Through its 6 Se, Zr shares faces with 2 Ti, edges with 2 Zr, and corners with 12 Ti. Through its 6 Se, Ti shares a face with 1 Zr, edges with 6 Ti, and corners with 6 Zr.", "The formation energy is relative to ω-Zr (lower in r²SCAN than its usual form), ω-Ti (lower in r²SCAN than its usual form) and trigonal Se."]}, "run_times": {"relaxation_and_ground_state": ["The learned potential PET-MAD, first guess at the structure, which DFT may not use (7 atoms): 9 s on 4 vCPUs (AMD EPYC).", "r²SCAN single point, 2 runs (7 atoms): 11 s (64 k-points, spin-polarised) and 12 s (288 k-points, light settings) on 4 vCPUs (AMD EPYC).", "r²SCAN single point, 19 runs: from 8 s (7 atoms, 288 k-points, spin-polarised, light settings) to 42 s (14 atoms, 144 k-points, spin-polarised, light settings) on 16 vCPUs (AMD EPYC), summing to 5.9 min.", "r²SCAN relaxation, 3 runs: from 12 s (7 atoms, 240 k-points, 6 steps) to 73 s (14 atoms, 384 k-points, spin-polarised, 5 steps) on 16 vCPUs (AMD EPYC), summing to 1.8 min.", "r²SCAN single point (7 atoms, 288 k-points, spin-polarised, light settings): 50 s on 16 vCPUs (AMD EPYC).", "r²SCAN relaxation, 2 runs (7 atoms, 240 k-points, spin-polarised, 7 steps): 5.2 to 7.8 min each on 16 vCPUs (AMD EPYC).", "r²SCAN single point with band energies (7 atoms, 768 k-points, bands at 433 k-points, spin-polarised): 26 s on 16 vCPUs (AMD EPYC).", "Together these used 5.9 vCPU-hours."]}}